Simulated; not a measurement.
{"formula": "NdZn2", "space_group": "Imma", "property": "surface energy and work function", "of": {"face": "(1 0 1)", "termination": "2 Zn, with Nd at 1.16 Å beneath it as cut"}, "method": {"name": "r²SCAN on a slab", "program": "our DFT code", "known_error": "In our r²SCAN tests, work functions were 0.2 eV too low on average and up to 0.7 (37 faces of 16 crystals), and five elements' mean surface energies within 21% of measurement; compounds' are untested."}, "notes": ["The surface stress is rough: in our test on one face of a metal, it went from 0.8 to 1.9 N/m with the mesh and the thickness.", "The cut breaks 24.6 Nd–Zn (3.10 to 3.36 Å), 12.3 Zn–Zn (2.60 to 2.61 Å) and 3.1 Nd–Nd (3.90 Å) bonds per nm², for the two new faces together.", "The slab is bare and stoichiometric. A learned potential (PET-OMat) chose its cut and starting positions, from which r²SCAN relaxed it. A reconstruction may have been missed, and no other thickness was tried.", "The remaining notes are on the crystal's structure and ground state.", "Nd is calculated as trivalent, with its 4f electrons held in the core, so their moment and levels are left out. Its PAW file is pslibrary's, regenerated with an added f projector that was set by agreement with VASP."], "caution": "The crystal's structure or ground state is in some doubt; see the notes after the results.", "values": {"surface_energy_J_per_m2": 1.32, "work_function_eV": 4.35, "tensile_surface_stress_averaged_over_directions_N_per_m": 0.5, "outer_atoms_move_out_from_slab_middle_A": {"Zn": -0.09}}, "structure": {"cell": {"a": 4.572, "b": 7.437, "c": 7.453}, "sites": [["Nd", "4e", 0, 0.25, 0.0383], ["Zn", "8h", 0, 0.0561, 0.665]], "relaxed_in": "r²SCAN", "starting_structure": "a measured one from the Crystallography Open Database", "slab": {"atoms": 24, "thickness_A": 15.6, "surface_cell": {"a": 5.74, "b": 5.74, "gamma": 99.2}}}, "ground_state": {"method": "r²SCAN", "program": "our DFT code", "energy_above_hull_meV_per_atom": 0, "magnetic_order_without_4f_moments": "none"}, "notes_on_the_results": {"notes": ["Another cut of this face gives 1.26 J/m², as the mean of its two sides.", "The remaining notes are on the crystal's structure and ground state.", "Learned potentials relaxed some other structures of this formula and put them higher, and DFT didn't calculate them, so one may still be lower."]}, "run_times": {"this_property": ["The learned potential PET-OMat, first guess at the structure, which DFT may not use (6 atoms): 12 s on 4 vCPUs (AMD EPYC).", "The learned potential PET-OMat, screening and relaxations of candidate slabs, 3 runs (at most 112 atoms): from 37 s (1 face) to 2.7 min (12 faces) on 16 vCPUs, summing to 4.1 min.", "Our DFT code, r²SCAN relaxation in a fixed cell, 4 runs (cell with vacuum): from 12 s (18 atoms, 64 k-points, 4 steps) to 73 s (24 atoms, 49 k-points, 5 steps) on 16 vCPUs, summing to 3.0 min.", "Our DFT code, r²SCAN single point, 7 runs: from 9 s (6 atoms, 1,700 k-points) to 80 s (24 atoms, 100 k-points, cell with vacuum) on 16 vCPUs, summing to 4.5 min.", "Together these used 3.1 vCPU-hours.", "These runs were for 4 cuts of its faces together."]}}